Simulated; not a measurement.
{"formula": "C10H8Cl4O6Pb", "space_group": "C2/c", "property": "point defect", "of": {"defect": "N on O's site", "site": ["O", "8f", 0.1166, 0.0873, 0.7144]}, "method": {"name": "HSE06 supercell at one k-point, with the atoms held where r²SCAN+rVV10 left them after a search in PBEsol, and corrected for its size", "program": "VASP 6.6.1, with our DFT code for the band gap and the permittivities, and pydefect 0.10.1 for the correction"}, "notes": ["Only the nearest neighbours are listed, so longer bonds may be left out.", "In such a compound of Pb, HSE06's gap may be too wide as well as too narrow, and the levels' depths err with it.", "The remaining notes are on the crystal's structure and ground state.", "The gap in r²SCAN+rVV10 is typically 20 to 30% too narrow, by our tests."], "caution": "Some of these results are doubtful; see the notes after them.", "structure": {"cell": {"a": 12.976, "b": 15.784, "c": 7.795, "beta": 96.84}, "sites": [["Pb", "4e", 0, 0.048, 0.25], ["H", "8f", 0.1599, 0.123, 0.5217], ["H", "8f", 0.1851, 0.4113, 0.5262], ["H", "8f", 0.1924, 0.318, 0.6547], ["H", "8f", 0.2306, 0.4174, 0.7499], ["C", "8f", 0.1323, 0.1012, 0.8732], ["C", "8f", 0.1434, 0.247, 1.0047], ["C", "8f", 0.1932, 0.1788, 0.9368], ["C", "8f", 0.1999, 0.3179, 0.0673], ["C", "8f", 0.2298, 0.3786, 0.6337], ["O", "8f", 0.1007, 0.0534, 0.9851], ["O", "8f", 0.1166, 0.0873, 0.7144], ["O", "8f", 0.1659, 0.1355, 0.4002], ["Cl", "8f", 0.0116, 0.243, 1.0107], ["Cl", "8f", 0.1372, 0.4038, 0.1435]], "relaxed_in": "r²SCAN+rVV10", "starting_structure": "a measured one from the Crystallography Open Database"}, "values": {"host_band_gap_eV": 4.68, "stable_charges": [1, 0, -1], "transition_levels": [{"charges": "+1/0", "above_valence_band_eV": 0.64, "below_conduction_band_eV": 4.03}, {"charges": "0/-1", "above_valence_band_eV": 1.89, "below_conduction_band_eV": 2.79}]}, "ground_state": {"method": "r²SCAN+rVV10", "program": "our DFT code", "energy_above_hull_meV_per_atom": 291, "magnetic_order": "none"}, "notes_on_the_results": {"notes": ["Charges from +1 to −1 were calculated, in a supercell of 116 atoms whose images lie 12.4 Å apart. There, at one mean-value k-point, away from Γ, VASP relaxed eleven defect structures with PBEsol, and then, with r²SCAN+rVV10, the best at each charge that the defect held. A relaxation stops, often at its first step in the second functional, once it is predicted to gain under 4 meV more in the first or 8 meV in the second, and that gain is counted. One that runs out of steps may have up to 50 meV left. The size correction (after Kumagai and Oba) uses a static permittivity of 4.3 to 5.6 by axis. Of three sites it is on the one that is lowest at a charge of −1, by 0.17 and 0.35 eV in PBEsol. Its other charges were started only there, and on another site its levels may differ.", "VASP then ran HSE06 on three of the defect's structures and on the perfect cell, with the atoms held. Those are the states that were stable in r²SCAN or might become so, and the hybrid hasn't tested any other charge. The valence-band top is the perfect cell's highest level, moved by r²SCAN's step from its k-point to the true top, and the gap of 4.7 eV is HSE06's by our DFT code. These values leave out spin–orbit coupling, which narrows the ground state's gap by 0.07 eV.", "As the Fermi level rises through the gap, the defect's charge goes from +1 to 0, then −1. (+1/0) lies 0.64 eV above the valence-band top and 4.03 eV below the conduction-band bottom. (0/−1) lies 1.89 eV above the valence-band top and 2.79 eV below the conduction-band bottom.", "Counting from the valence-band top, the study from r²SCAN+rVV10's energies, in the same gap, has (+1/0) at 0.81 eV; (0/−1) at 1.92 eV.", "At a charge of −1, it has 1 H at 1.04 Å and 1 C at 1.29 Å, where O had 1 C at 1.25 Å, and one H atom has moved 0.9 Å towards the defect's site. At a charge of 0, with one unpaired electron and 71% of the atoms' spin on one N, it has 1 C at 1.28 Å, where O had 1 C at 1.25 Å. At a charge of +1, it has 1 C at 1.30 Å, where O had 1 C at 1.25 Å, and 5 H atoms have moved 0.6 to 0.8 Å towards the defect's site.", "The remaining notes are on the crystal's structure and ground state.", "Its volume ends 5% smaller than in the measured structure from which it began."], "on_the_method": {"known_error": "Only two deep acceptors' levels were checked, which were 0.06 and 0.13 eV deeper than measured."}}, "run_times": {"this_property": ["Our DFT code, r²SCAN single point, 2 runs (58 atoms): 10 s (12 k-points) and 22 s (54 k-points) on 16 vCPUs (AMD EPYC).", "Our DFT code, r²SCAN single point with band energies, 4 runs (58 atoms): from 14 s (12 k-points, bands at 10 k-points) to 28 s (12 k-points, bands at 47 k-points) on 16 vCPUs (AMD EPYC), summing to 79 s.", "Our DFT code, HSE06 single point with band energies (58 atoms, 8 k-points, bands at 1 k-point): 2.4 min on 32 vCPUs (AMD EPYC).", "Our DFT code, r²SCAN DFPT Γ-point phonons, permittivity and Born charges with their ground state (58 atoms, 12 k-points, further k-points of its own for the field's response): 2.6 min on 16 vCPUs (AMD EPYC).", "pydefect, finite-size charge corrections, 12 runs: 2 to 3 s each on 4 vCPUs (AMD EPYC), summing to 30 s.", "Its runs, timed or not, include those on the perfect crystal, and the semilocal search for the defect's structures."]}}